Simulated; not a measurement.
{"formula": "Ru2CrGa", "space_group": "P4/mmm", "property": "Bader charges", "method": {"name": "r²SCAN, with Bader's analysis of the density", "program": "our DFT code", "known_error": "In our tests on over 100 crystals, our DFT code's and VASP's mean charges of an element differed by 0.01 e in the median, and by about 0.3 e at most, in perchlorates, where our DFT code's match a calculation with all the electrons."}, "notes": ["A Bader charge is not an oxidation state: in a salt it's usually smaller, and in an alloy it also counts how the atoms share the space.", "Our own script averages the atoms' charges, and gives any maximum of the density on a bond between two like atoms of a non-metal or metalloid to those atoms.", "Electrons between the atoms, as in an electride, count as an atom's unless the density has a maximum there.", "The remaining notes are on the crystal's structure and ground state.", "r²SCAN puts the magnetic metals Cr, Fe and Co too low in energy beside many of their compounds, so one that has been made can seem unstable, most of all where that element is among its competing phases.", "r²SCAN can give a metal moments that are too large, or that the real one lacks, and can choose the wrong order."], "caution": "The crystal's structure or ground state is in some doubt; see the notes after the results.", "structure": {"cell": {"a": 2.965, "c": 6.018}, "sites": [["Ru", "2g", 0, 0, 0.2458], ["Cr", "1c", 0.5, 0.5, 0], ["Ga", "1d", 0.5, 0.5, 0.5]], "relaxed_in": "r²SCAN", "starting_structure": "a calculated one from the Open Quantum Materials Database"}, "values": {"mean_charges_e": {"Ru": -0.69, "Cr": 0.91, "Ga": 0.48}, "mean_basin_volumes_Å3": {"Ru": 16.3, "Cr": 9.4, "Ga": 10.9}}, "ground_state": {"method": "r²SCAN", "program": "our DFT code", "energy_above_hull_meV_per_atom": 16, "magnetic_order": "antiferromagnetic", "kind_of_order_is_decided_in_this_method": false}, "notes_on_the_results": {"notes": ["The remaining notes are on the crystal's structure and ground state.", "The crystal lies 16 meV per atom above another structure of this formula, one from the Materials Project in space group Fm-3m.", "The magnetic order is undecided, since the lowest states are too close to rank with confidence.", "In its magnetic order, a distortion shifts atoms by up to 0.02 Å, which is averaged out in the structure that is given."]}, "run_times": {"this_property": ["Our DFT code, r²SCAN single point with Bader charges (16 atoms, 1,024 k-points, spin-polarised): 73 s on 16 vCPUs (AMD EPYC)."]}}